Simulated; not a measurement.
{"formula": "BaAu2Sb2", "space_group": "P2_1/m", "property": "surface energy and work function", "of": {"face": "(1 0 0)", "termination": "Au, with BaAuSb at 0.28 Å beneath it as cut"}, "method": {"name": "r²SCAN+rVV10 on a slab", "program": "dft", "known_error": "In our r²SCAN tests, work functions were 0.2 eV too low on average and up to 0.7 (37 faces of 16 crystals), and five elements' mean surface energies within 21% of measurement; compounds' are untested."}, "notes": ["The surface stress is rough: in our test on one face of a metal, it went from 0.8 to 1.9 N/m with the mesh and the thickness.", "The cut breaks 11.3 Ba–Au (3.38 to 3.70 Å), 11.3 Ba–Sb (3.75 to 3.83 Å), 7.5 Au–Sb (2.82 to 2.83 Å) and 3.8 Au–Au (3.07 Å) bonds per nm², for the two new faces together.", "The slab is bare and stoichiometric. A learned potential (PET-OMat) chose its cut and starting positions, from which r²SCAN+rVV10 relaxed it, with its middle held. A reconstruction may have been missed, and no other thickness was tried.", "The values leave out spin–orbit coupling."], "structure": {"cell": {"a": 4.938, "b": 4.844, "c": 10.983, "beta": 90.99}, "sites": [["Ba", "2e", 0.2392, 0.25, 0.2442], ["Au", "2e", 0.2488, 0.25, 0.6301], ["Au", "2e", 0.8093, 0.25, 0.0019], ["Sb", "2e", 0.3029, 0.25, 0.8764], ["Sb", "2e", 0.7478, 0.25, 0.5007]], "relaxed_in": "r²SCAN+rVV10", "starting_structure": "a calculated one from the Materials Project", "slab": {"atoms": 30, "thickness_A": 14.8, "surface_cell": {"a": 4.84, "b": 10.98, "gamma": 90.0}}}, "values": {"surface_energy_J_per_m2": 0.71, "work_function_eV": 3.95, "tensile_surface_stress_averaged_over_directions_N_per_m": 1.2, "outer_atoms_move_out_from_slab_middle_A": {"Au": -0.36}}, "ground_state": {"method": "r²SCAN+rVV10", "program": "dft", "energy_above_hull_meV_per_atom": 0, "magnetic_order": "none"}, "notes_on_the_results": {"notes": ["Another cut of this face gives 0.69 J/m²."]}, "run_times": {"this_property": ["The learned potential PET-OMat, first guess at the structure, which DFT may not use (10 atoms): 17 s on 4 vCPUs (AMD EPYC).", "The learned potential PET-OMat, screening and relaxations of candidate slabs, 3 runs (at most 112 atoms): from 35 s (1 face) to 6.6 min (15 faces) on 16 vCPUs, summing to 8.0 min.", "r²SCAN+rVV10 relaxation in a fixed cell, 5 runs (cell with vacuum): from 29 s (10 atoms, 64 k-points, 5 steps) to 2.1 min (40 atoms, 18 k-points, 7 steps) on 16 vCPUs (AMD EPYC), summing to 6.1 min.", "r²SCAN+rVV10 single point, 9 runs: from 25 s (10 atoms, 132 k-points, cell with vacuum) to 91 s (40 atoms, 40 k-points, cell with vacuum) on 16 vCPUs (AMD EPYC), summing to 7.2 min.", "Together these used 5.7 vCPU-hours.", "These runs were for 5 cuts of its faces together."]}}